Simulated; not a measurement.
{"formula": "RbSrTiCl6", "space_group": "Cc", "property": "magnetic ground state among collinear orders", "method": {"name": "r²SCAN+U+rVV10 (U = 1.4 eV on Ti)", "program": "dft", "known_error": "On oxides and halides with a U in our tests, it told rightly whether a magnet has a net moment or is an antiferromagnet in 158 of 184, missed measured ordered moments by 0.3 μB on average, and gave an order to 10 of 11 that really have none. Its competing phases and elements may have used any of our builds. Put on one zero, their energies agreed within 0.13 meV per atom in nine of ten, but about one magnetic run in fifty ended in another state."}, "notes": ["The moments are spins alone, and a site's is that within a sphere whose radius is about 0.4 of its atom's shortest bond.", "In our tests on five chlorides and bromides, the gap in r²SCAN with a U was up to 1.5 eV too narrow.", "A U can give moments to a compound with one d electron that really has none, as it does the metal SrVO₃, and VO₂, whose ions really pair.", "With a U, an order of the d orbitals can distort a crystal far more than it really does."], "caution": "Some of these results are doubtful; see the notes after them.", "values": {"magnetic_order": "ferromagnetic", "kind_of_order_is_decided_in_this_method": false, "net_moment_μB_per_formula_unit": 1.0, "magnetisation_T": 0.049, "site_moments_μB": {"Ti": 0.83}, "list_of_orders": [{"order": "parallel spins", "energy_meV_per_magnetic_atom": 0}, {"order": "spins opposed in none of the Ti–Ti pairs at 6.85 Å, half at 6.93 Å and half at 7.00 Å", "energy_meV_per_magnetic_atom": 0.1}, {"order": "spins opposed in none of the Ti–Ti pairs at 6.85 Å, all at 6.93 Å and all at 7.00 Å", "energy_meV_per_magnetic_atom": 0.1}, {"order": "spins opposed in all of the Ti–Ti pairs at 6.85 Å, all at 6.93 Å and half at 7.00 Å", "energy_meV_per_magnetic_atom": 0.2}]}, "structure": {"cell": {"a": 6.851, "b": 12.105, "c": 11.419, "beta": 90.44}, "sites": [["Rb", "4a", 0, 0.0006, 0], ["Sr", "4a", 0.0026, 0.3342, 0.2918], ["Ti", "4a", 0.0034, 0.3328, 0.854], ["Cl", "4a", 0.0781, 0.1652, 0.7409], ["Cl", "4a", 0.2032, 0.4535, 0.7362], ["Cl", "4a", 0.209, 0.126, 0.239], ["Cl", "4a", 0.2704, 0.2753, 0.9788], ["Cl", "4a", 0.2842, 0.2686, 0.4811], ["Cl", "4a", 0.4573, 0.0034, 0.4766]], "relaxed_in": "r²SCAN+U+rVV10 (U = 1.4 eV on Ti)", "starting_structure": "a calculated one from the Alexandria database"}, "ground_state": {"method": "r²SCAN+U+rVV10", "program": "dft", "energy_above_hull_meV_per_atom": 43}, "notes_on_the_results": {"notes": ["By their coarse meshes of k-points, the list's energies can be several meV off.", "The lowest orders that were compared lie within 1 meV per magnetic atom of each other, so in this method the crystal would order only below about 10 K, if at all, unless other pairs of spins couple more strongly.", "The crystal's relaxation moved far from the starting structure.", "The crystal's relaxation began in space group P-31c with 18 atoms in the primitive cell, and didn't keep that symmetry.", "The magnetic order is undecided, since the lowest states are too close to rank with confidence. One of them has opposed spins and no net moment, and the values are for another.", "This is the lowest state found from 16 collinear starts. The list's distances and energies, per Ti, are from rougher runs with fewer k-points, on the structure relaxed from parallel spins. In the rougher runs, an opposed order at +0.2 meV per Ti has a gap in r²SCAN+U+rVV10 that is 0.10 eV wider than parallel spins'. The list leaves out further states, from +0.2 up.", "The electrons with a U may settle in several states, and this is the lowest that a search found in this cell. The orbitals with a U have less symmetry than the starting structure, and the atoms were free to follow. A run that starts from free atoms' orbitals, with high parallel spins, ends instead in a metal. That lies 50 meV per atom above the lowest state that a search of the orbitals finds, with both on a starting guess that a learned potential had relaxed and DFT hadn't."]}}